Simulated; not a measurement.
{"formula": "MnSc3S6", "space_group": "R3", "property": "band gap", "method": {"name": "HSE06, without phonons or spin–orbit coupling", "program": "The DFT code, with its own PAW data", "known_error": "In our tests on 44 magnetic insulators of 3d metals, HSE06 missed the measured gap, mostly an edge of absorption, by 0.7 eV on average, and was usually too wide."}, "notes": ["HSE06 can hold up moments and open a false gap in a compound that is really a metal, as many with one d electron or a mixed valence are.", "The remaining notes are on the crystal's structure and ground state.", "Without a U, r²SCAN can turn an insulating sulfide or selenide with moments into a metal, as r²SCAN did GaV₄S₈ in our tests, though most such metals had no gap in HSE06 either.", "r²SCAN can give a metal moments that are too large, or that the real one lacks, and can choose the wrong order."], "caution": "The crystal's structure or ground state is in some doubt; see the notes after the results.", "values": {"band_gap_eV": 0.11, "gap_type": null, "least_direct_gap_eV": null}, "structure": {"cell": {"a": 6.367, "c": 17.399}, "sites": [["Mn", "3a", 0, 0, 0], ["Sc", "3a", 0, 0, 0.191], ["Sc", "3a", 0, 0, 0.4985], ["Sc", "3a", 0, 0, 0.6898], ["S", "9b", 0.0048, 0.6983, 0.0917], ["S", "9b", 0.0114, 0.3587, 0.2613]], "relaxed_in": "r²SCAN", "starting_structure": "a calculated one from the Alexandria database"}, "ground_state": {"method": "r²SCAN", "program": "dft", "energy_above_hull_meV_per_atom": 94, "band_gap_eV": 0.0, "magnetic_order": "ferromagnetic"}, "notes_on_the_results": {"notes": ["By itself the majority spin has a gap of 0.11 eV, and the minority spin one of 2.58.", "The band edges were sought over the whole zone, but the least direct gap wasn't.", "HSE06's state is the lowest that the DFT code found in a search among other orbitals, spin states and valences, in the ground state's cell and magnetic order.", "It lies 5.0 meV per atom below the state that HSE06 reaches without a search, which has no gap.", "Its electrons have less symmetry than the structure, which wasn't relaxed in that state.", "A distortion would probably widen the gap.", "The search can miss a lower state, and doesn't try orders of the charges or orbitals that need a larger cell.", "The gap is from a k-mesh of 98 points, and is 3% wider on one of 300.", "The remaining notes are on the crystal's structure and ground state.", "The Mn ions lie on a symmetry axis and, by a rough count from the net moment, may have their d level partly filled. Uniform strains that split it led to no clearly lower state, but no run started from a Jahn–Teller distortion that alternates from ion to ion. So r²SCAN could have missed a gap that needs such a distortion, or an order of the orbitals or charges."]}, "run_times": {"this_property": ["HSE06 single point (10 atoms, 98 k-points, spin-polarised): 34 s on 16 vCPUs (Intel Xeon).", "HSE06 search for a lower state of the electrons (10 atoms, 98 k-points, spin-polarised): 13 min on 16 vCPUs (Intel Xeon).", "HSE06 single point with a search for the band edges (10 atoms, 98 k-points, spin-polarised): 72 s on 16 vCPUs (Intel Xeon).", "HSE06 single point with a search for the band edges, on a denser k-mesh (10 atoms, 300 k-points, spin-polarised): 8.0 min on 16 vCPUs (Intel Xeon).", "Together these used 6.2 vCPU-hours."]}}